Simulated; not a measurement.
{"series": "the passivants of one As vacancy (at As75, a vacancy of As) in a stack of Al₂O₃ on cation-terminated In₀.₅Ga₀.₅As(001), by the passivant", "what_changes": "the passivant", "about": "These values are gathered from the members' own records, and the series may have further members that aren't given here. A pair of members is compared in the methods that have both. The methods disagree on it if two put it in opposite orders, each by more than any stated margin, and it's otherwise too close to tell if one is within that margin. Signs are counted likewise. A percentage is null where the mean size is within the margin. Agreement between methods doesn't show that they're right.", "quantities": [{"quantity": "the binding energy against the free atoms or radicals, in eV, with the Fermi level at mid-gap in In₀.₅Ga₀.₅As", "methods_and_checks": ["Plane-wave PAW DFT, with waves that fade out about a cutoff of 510 eV and end at 561, the one k-point (¼, ¼, ¼) and 0.01 eV of Gaussian smearing. The meta-GGA r²SCAN and the screened hybrid HSE06 each relaxed all the atoms, at a fixed lattice. The learned potential PET-MAD proposed the forms. Each defect is in its lowest held charge, and a group such as OH is whole unless a note says otherwise. A layer's band edges are calculated apart, in the same functional on a k-mesh, and lined up by the potential at its inner atoms. They are the bulk material's, and lack a thin layer's confinement, though a monolayer's are those of the lone sheet. A crystal's have r²SCAN's shift from spin–orbit coupling, which nothing else has, and a glass's lie in the tails of its bands. Against 10 measured activation energies of H₂'s reaction with dangling bonds and of the H's loss, with zero-point terms, HSE06 was 0.35 eV off on average (16% of their size). That missed our marks, but beat predicting no change between like cases. The others' mean misses were: HISS 0.36 eV (17%), r²SCAN 0.39 eV (18%). At the Si and Ge of a channel, its barriers counted from H₂ in the gas were on average 0.33 eV too low (21%), and its energies to free an H atom 0.48 eV too high (18%). Some of the measured barriers count from H₂ dissolved in the oxide, which could move that first error by 0.1 eV (6%) either way. Those are all in Si, SiGe, SiC or SiO₂, and no other material's, passivant's or step's energy was checked. r²SCAN's anharmonic X–H stretches were on average 2.6% from 12 measured ones, some of them on free surfaces. That failed our check, as it did no better between like cases than predicting no change. Against 10 measured levels of dangling bonds at Si and SiC under SiO₂, HSE06 was 0.58 eV off on average (28% of the gap). That failed our check, as it did no better between like cases than predicting no change. On Si its +1/0 levels were on average 0.31 eV too low (28%), and its 0/−1 levels 0.13 eV too high (12%). On SiC those of a C adatom over a second-layer C, which may not be the measured centre, were 2.01 eV too high (62%). Against 46 measured levels of main-group defects in bulk crystals, placed in the middle of such stacks' channels, HSE06 gave a value for 43, and was 0.13 eV off on average (7% of the gap). That missed our marks, but beat predicting no change between like cases. Against 24 measured levels of transition metals placed likewise, HSE06 was 0.18 eV off on average (13% of the gap). That passed our check. Against 9 measured levels in insulators, which are less surely assigned, HSE06 gave a value for 7, and was 0.54 eV off on average (8% of the insulator's calculated gap), mostly too low. That missed our marks, but beat predicting no change between like cases. Against 36 measured valence offsets at insulators, HSE06 was 0.73 eV off on average (36% of their size), mostly too low. That missed our marks, but beat predicting no change between like cases. HSE06's isotropic hyperfine couplings were a median of 22% from 9 measured ones. That missed our marks, but beat predicting no change between like cases. For Al₂O₃ on cation-terminated In₀.₅Ga₀.₅As(001), the HSE06 barrier for holes from In₀.₅Ga₀.₅As into amorphous Al₂O₃, as a mean over its interfaces, is 0.50 eV (19%) under one laboratory's measurement. For Al₂O₃ on cation-terminated In₀.₅Ga₀.₅As(001), the HSE06 barrier for electrons from the valence edge of In₀.₅Ga₀.₅As into amorphous Al₂O₃, as a mean over its interfaces, is 0.08 eV (2%) under the median of 2 laboratories' measurements. On Al₂O₃ on cation-terminated In₀.₅Ga₀.₅As(001): The disorder of so small a cell leaves a built-in field of about 0.5 V/nm in the film, in HSE06, which shifts its levels with depth."], "members": [{"member": "F", "note": "At mid-gap HSE06 has the charge +1 when bare, and +2 with the passivant. Bare: In HSE06's charge −3 a neighbouring In has moved into the vacant site and left its own, which makes another defect. So a level between such a charge and another joins two different defects. Bare: In HSE06 these atoms have left their sites in the clean stack, by up to 1.5 Å: in charge −2, In67. The energies and levels of such a charge include that rearrangement. Bare: In charge 0 and −3 the atoms ended in different forms in HSE06 and r²SCAN, so part of their difference is one of structure. Bare: In HSE06's charge +1 and 0 the stack has rebonded well beyond the defect, and an atom over 5 Å away has moved by over 1 Å. Its energy and levels include that rearrangement. With the passivant: In charge +1 the atoms ended in different forms in HSE06 and r²SCAN, so part of their difference is one of structure. With the passivant: In HSE06's charge +2 and +1 the stack has rebonded well beyond the defect, and an atom over 5 Å away has moved by over 1 Å. Its energy and levels include that rearrangement.", "HSE06": 4.74, "HISS": 4.92, "r²SCAN": 4.89}, {"member": "H", "note": "At mid-gap HSE06 has the charge +1 when bare, and +2 with the passivant. Bare: In HSE06's charge −3 a neighbouring In has moved into the vacant site and left its own, which makes another defect. So a level between such a charge and another joins two different defects. Bare: In HSE06 these atoms have left their sites in the clean stack, by up to 1.5 Å: in charge −2, In67. The energies and levels of such a charge include that rearrangement. Bare: In charge 0 and −3 the atoms ended in different forms in HSE06 and r²SCAN, so part of their difference is one of structure. Bare: In HSE06's charge +1 and 0 the stack has rebonded well beyond the defect, and an atom over 5 Å away has moved by over 1 Å. Its energy and levels include that rearrangement.", "HSE06": 2.35, "HISS": 2.47, "r²SCAN": 2.48}], "agreement": {"margin": 0.05, "all methods": {"on_each_member's_sign": {"agree": 2, "disagree": 0}, "on_each_pair's_order": {"agree": 1, "disagree": 0}}, "HISS against HSE06": {"on_each_member's_sign": {"agree": 2, "disagree": 0}, "on_each_pair's_order": {"agree": 1, "disagree": 0}, "mean_absolute_difference_as_percent_of_the_mean_size": 4.2, "mean_absolute_difference_in_changes_between_members_as_percent_of_their_mean_size": 2.5}, "r²SCAN against HSE06": {"on_each_member's_sign": {"agree": 2, "disagree": 0}, "on_each_pair's_order": {"agree": 1, "disagree": 0}, "mean_difference": 0.14, "mean_absolute_difference_as_percent_of_the_mean_size": 3.9, "mean_absolute_difference_in_changes_between_members_as_percent_of_their_mean_size": 0.8}}}, {"quantity": "the energy that passivation takes up, in eV, with atoms exchanged with their elements and the Fermi level at mid-gap in In₀.₅Ga₀.₅As", "methods_and_checks": ["Plane-wave PAW DFT, with waves that fade out about a cutoff of 510 eV and end at 561, the one k-point (¼, ¼, ¼) and 0.01 eV of Gaussian smearing. The meta-GGA r²SCAN and the screened hybrid HSE06 each relaxed all the atoms, at a fixed lattice. The learned potential PET-MAD proposed the forms. Each defect is in its lowest held charge, and a group such as OH is whole unless a note says otherwise. A layer's band edges are calculated apart, in the same functional on a k-mesh, and lined up by the potential at its inner atoms. They are the bulk material's, and lack a thin layer's confinement, though a monolayer's are those of the lone sheet. A crystal's have r²SCAN's shift from spin–orbit coupling, which nothing else has, and a glass's lie in the tails of its bands. Against 10 measured activation energies of H₂'s reaction with dangling bonds and of the H's loss, with zero-point terms, HSE06 was 0.35 eV off on average (16% of their size). That missed our marks, but beat predicting no change between like cases. The others' mean misses were: HISS 0.36 eV (17%), r²SCAN 0.39 eV (18%). At the Si and Ge of a channel, its barriers counted from H₂ in the gas were on average 0.33 eV too low (21%), and its energies to free an H atom 0.48 eV too high (18%). Some of the measured barriers count from H₂ dissolved in the oxide, which could move that first error by 0.1 eV (6%) either way. Those are all in Si, SiGe, SiC or SiO₂, and no other material's, passivant's or step's energy was checked. r²SCAN's anharmonic X–H stretches were on average 2.6% from 12 measured ones, some of them on free surfaces. That failed our check, as it did no better between like cases than predicting no change. Against 10 measured levels of dangling bonds at Si and SiC under SiO₂, HSE06 was 0.58 eV off on average (28% of the gap). That failed our check, as it did no better between like cases than predicting no change. On Si its +1/0 levels were on average 0.31 eV too low (28%), and its 0/−1 levels 0.13 eV too high (12%). On SiC those of a C adatom over a second-layer C, which may not be the measured centre, were 2.01 eV too high (62%). Against 46 measured levels of main-group defects in bulk crystals, placed in the middle of such stacks' channels, HSE06 gave a value for 43, and was 0.13 eV off on average (7% of the gap). That missed our marks, but beat predicting no change between like cases. Against 24 measured levels of transition metals placed likewise, HSE06 was 0.18 eV off on average (13% of the gap). That passed our check. Against 9 measured levels in insulators, which are less surely assigned, HSE06 gave a value for 7, and was 0.54 eV off on average (8% of the insulator's calculated gap), mostly too low. That missed our marks, but beat predicting no change between like cases. Against 36 measured valence offsets at insulators, HSE06 was 0.73 eV off on average (36% of their size), mostly too low. That missed our marks, but beat predicting no change between like cases. HSE06's isotropic hyperfine couplings were a median of 22% from 9 measured ones. That missed our marks, but beat predicting no change between like cases. For Al₂O₃ on cation-terminated In₀.₅Ga₀.₅As(001), the HSE06 barrier for holes from In₀.₅Ga₀.₅As into amorphous Al₂O₃, as a mean over its interfaces, is 0.50 eV (19%) under one laboratory's measurement. For Al₂O₃ on cation-terminated In₀.₅Ga₀.₅As(001), the HSE06 barrier for electrons from the valence edge of In₀.₅Ga₀.₅As into amorphous Al₂O₃, as a mean over its interfaces, is 0.08 eV (2%) under the median of 2 laboratories' measurements. On Al₂O₃ on cation-terminated In₀.₅Ga₀.₅As(001): The disorder of so small a cell leaves a built-in field of about 0.5 V/nm in the film, in HSE06, which shifts its levels with depth."], "members": [{"member": "F", "note": "At mid-gap HSE06 has the charge +1 when bare, and +2 with the passivant. Bare: In HSE06's charge −3 a neighbouring In has moved into the vacant site and left its own, which makes another defect. So a level between such a charge and another joins two different defects. Bare: In HSE06 these atoms have left their sites in the clean stack, by up to 1.5 Å: in charge −2, In67. The energies and levels of such a charge include that rearrangement. Bare: In charge 0 and −3 the atoms ended in different forms in HSE06 and r²SCAN, so part of their difference is one of structure. Bare: In HSE06's charge +1 and 0 the stack has rebonded well beyond the defect, and an atom over 5 Å away has moved by over 1 Å. Its energy and levels include that rearrangement. With the passivant: In charge +1 the atoms ended in different forms in HSE06 and r²SCAN, so part of their difference is one of structure. With the passivant: In HSE06's charge +2 and +1 the stack has rebonded well beyond the defect, and an atom over 5 Å away has moved by over 1 Å. Its energy and levels include that rearrangement.", "HSE06": -3.96, "HISS": -4.27, "r²SCAN": -4.04}, {"member": "H", "note": "At mid-gap HSE06 has the charge +1 when bare, and +2 with the passivant. Bare: In HSE06's charge −3 a neighbouring In has moved into the vacant site and left its own, which makes another defect. So a level between such a charge and another joins two different defects. Bare: In HSE06 these atoms have left their sites in the clean stack, by up to 1.5 Å: in charge −2, In67. The energies and levels of such a charge include that rearrangement. Bare: In charge 0 and −3 the atoms ended in different forms in HSE06 and r²SCAN, so part of their difference is one of structure. Bare: In HSE06's charge +1 and 0 the stack has rebonded well beyond the defect, and an atom over 5 Å away has moved by over 1 Å. Its energy and levels include that rearrangement.", "HSE06": -0.08}]}, {"quantity": "the level +2/+1 with the passivant, in eV over the valence edge of In₀.₅Ga₀.₅As", "methods_and_checks": ["Plane-wave PAW DFT, with waves that fade out about a cutoff of 510 eV and end at 561, the one k-point (¼, ¼, ¼) and 0.01 eV of Gaussian smearing. The meta-GGA r²SCAN and the screened hybrid HSE06 each relaxed all the atoms, at a fixed lattice. The learned potential PET-MAD proposed the forms. Each defect is in its lowest held charge, and a group such as OH is whole unless a note says otherwise. A layer's band edges are calculated apart, in the same functional on a k-mesh, and lined up by the potential at its inner atoms. They are the bulk material's, and lack a thin layer's confinement, though a monolayer's are those of the lone sheet. A crystal's have r²SCAN's shift from spin–orbit coupling, which nothing else has, and a glass's lie in the tails of its bands. Against 10 measured activation energies of H₂'s reaction with dangling bonds and of the H's loss, with zero-point terms, HSE06 was 0.35 eV off on average (16% of their size). That missed our marks, but beat predicting no change between like cases. The others' mean misses were: HISS 0.36 eV (17%), r²SCAN 0.39 eV (18%). At the Si and Ge of a channel, its barriers counted from H₂ in the gas were on average 0.33 eV too low (21%), and its energies to free an H atom 0.48 eV too high (18%). Some of the measured barriers count from H₂ dissolved in the oxide, which could move that first error by 0.1 eV (6%) either way. Those are all in Si, SiGe, SiC or SiO₂, and no other material's, passivant's or step's energy was checked. r²SCAN's anharmonic X–H stretches were on average 2.6% from 12 measured ones, some of them on free surfaces. That failed our check, as it did no better between like cases than predicting no change. Against 10 measured levels of dangling bonds at Si and SiC under SiO₂, HSE06 was 0.58 eV off on average (28% of the gap). That failed our check, as it did no better between like cases than predicting no change. On Si its +1/0 levels were on average 0.31 eV too low (28%), and its 0/−1 levels 0.13 eV too high (12%). On SiC those of a C adatom over a second-layer C, which may not be the measured centre, were 2.01 eV too high (62%). Against 46 measured levels of main-group defects in bulk crystals, placed in the middle of such stacks' channels, HSE06 gave a value for 43, and was 0.13 eV off on average (7% of the gap). That missed our marks, but beat predicting no change between like cases. Against 24 measured levels of transition metals placed likewise, HSE06 was 0.18 eV off on average (13% of the gap). That passed our check. Against 9 measured levels in insulators, which are less surely assigned, HSE06 gave a value for 7, and was 0.54 eV off on average (8% of the insulator's calculated gap), mostly too low. That missed our marks, but beat predicting no change between like cases. Against 36 measured valence offsets at insulators, HSE06 was 0.73 eV off on average (36% of their size), mostly too low. That missed our marks, but beat predicting no change between like cases. HSE06's isotropic hyperfine couplings were a median of 22% from 9 measured ones. That missed our marks, but beat predicting no change between like cases. For Al₂O₃ on cation-terminated In₀.₅Ga₀.₅As(001), the HSE06 barrier for holes from In₀.₅Ga₀.₅As into amorphous Al₂O₃, as a mean over its interfaces, is 0.50 eV (19%) under one laboratory's measurement. For Al₂O₃ on cation-terminated In₀.₅Ga₀.₅As(001), the HSE06 barrier for electrons from the valence edge of In₀.₅Ga₀.₅As into amorphous Al₂O₃, as a mean over its interfaces, is 0.08 eV (2%) under the median of 2 laboratories' measurements. On Al₂O₃ on cation-terminated In₀.₅Ga₀.₅As(001): The disorder of so small a cell leaves a built-in field of about 0.5 V/nm in the film, in HSE06, which shifts its levels with depth."], "members": [{"member": "F", "note": "In HSE06 these two charges are never the lowest together. Bare: In HSE06's charge −3 a neighbouring In has moved into the vacant site and left its own, which makes another defect. So a level between such a charge and another joins two different defects. Bare: In HSE06 these atoms have left their sites in the clean stack, by up to 1.5 Å: in charge −2, In67. The energies and levels of such a charge include that rearrangement. Bare: In charge 0 and −3 the atoms ended in different forms in HSE06 and r²SCAN, so part of their difference is one of structure. Bare: In HSE06's charge +1 and 0 the stack has rebonded well beyond the defect, and an atom over 5 Å away has moved by over 1 Å. Its energy and levels include that rearrangement. With the passivant: In charge +1 the atoms ended in different forms in HSE06 and r²SCAN, so part of their difference is one of structure. With the passivant: In HSE06's charge +2 and +1 the stack has rebonded well beyond the defect, and an atom over 5 Å away has moved by over 1 Å. Its energy and levels include that rearrangement.", "HSE06": 0.7, "r²SCAN": 0.4}, {"member": "H", "note": "In HSE06 these two charges are never the lowest together. Bare: In HSE06's charge −3 a neighbouring In has moved into the vacant site and left its own, which makes another defect. So a level between such a charge and another joins two different defects. Bare: In HSE06 these atoms have left their sites in the clean stack, by up to 1.5 Å: in charge −2, In67. The energies and levels of such a charge include that rearrangement. Bare: In charge 0 and −3 the atoms ended in different forms in HSE06 and r²SCAN, so part of their difference is one of structure. Bare: In HSE06's charge +1 and 0 the stack has rebonded well beyond the defect, and an atom over 5 Å away has moved by over 1 Å. Its energy and levels include that rearrangement.", "HISS": 0.74, "TASK": 0.25, "r²SCAN": 0.24}]}, {"quantity": "the level +2/0 with the passivant, in eV over the valence edge of In₀.₅Ga₀.₅As", "methods_and_checks": ["Plane-wave PAW DFT, with waves that fade out about a cutoff of 510 eV and end at 561, the one k-point (¼, ¼, ¼) and 0.01 eV of Gaussian smearing. The meta-GGA r²SCAN and the screened hybrid HSE06 each relaxed all the atoms, at a fixed lattice. The learned potential PET-MAD proposed the forms. Each defect is in its lowest held charge, and a group such as OH is whole unless a note says otherwise. A layer's band edges are calculated apart, in the same functional on a k-mesh, and lined up by the potential at its inner atoms. They are the bulk material's, and lack a thin layer's confinement, though a monolayer's are those of the lone sheet. A crystal's have r²SCAN's shift from spin–orbit coupling, which nothing else has, and a glass's lie in the tails of its bands. Against 10 measured activation energies of H₂'s reaction with dangling bonds and of the H's loss, with zero-point terms, HSE06 was 0.35 eV off on average (16% of their size). That missed our marks, but beat predicting no change between like cases. The others' mean misses were: HISS 0.36 eV (17%), r²SCAN 0.39 eV (18%). At the Si and Ge of a channel, its barriers counted from H₂ in the gas were on average 0.33 eV too low (21%), and its energies to free an H atom 0.48 eV too high (18%). Some of the measured barriers count from H₂ dissolved in the oxide, which could move that first error by 0.1 eV (6%) either way. Those are all in Si, SiGe, SiC or SiO₂, and no other material's, passivant's or step's energy was checked. r²SCAN's anharmonic X–H stretches were on average 2.6% from 12 measured ones, some of them on free surfaces. That failed our check, as it did no better between like cases than predicting no change. Against 10 measured levels of dangling bonds at Si and SiC under SiO₂, HSE06 was 0.58 eV off on average (28% of the gap). That failed our check, as it did no better between like cases than predicting no change. On Si its +1/0 levels were on average 0.31 eV too low (28%), and its 0/−1 levels 0.13 eV too high (12%). On SiC those of a C adatom over a second-layer C, which may not be the measured centre, were 2.01 eV too high (62%). Against 46 measured levels of main-group defects in bulk crystals, placed in the middle of such stacks' channels, HSE06 gave a value for 43, and was 0.13 eV off on average (7% of the gap). That missed our marks, but beat predicting no change between like cases. Against 24 measured levels of transition metals placed likewise, HSE06 was 0.18 eV off on average (13% of the gap). That passed our check. Against 9 measured levels in insulators, which are less surely assigned, HSE06 gave a value for 7, and was 0.54 eV off on average (8% of the insulator's calculated gap), mostly too low. That missed our marks, but beat predicting no change between like cases. Against 36 measured valence offsets at insulators, HSE06 was 0.73 eV off on average (36% of their size), mostly too low. That missed our marks, but beat predicting no change between like cases. HSE06's isotropic hyperfine couplings were a median of 22% from 9 measured ones. That missed our marks, but beat predicting no change between like cases. For Al₂O₃ on cation-terminated In₀.₅Ga₀.₅As(001), the HSE06 barrier for holes from In₀.₅Ga₀.₅As into amorphous Al₂O₃, as a mean over its interfaces, is 0.50 eV (19%) under one laboratory's measurement. For Al₂O₃ on cation-terminated In₀.₅Ga₀.₅As(001), the HSE06 barrier for electrons from the valence edge of In₀.₅Ga₀.₅As into amorphous Al₂O₃, as a mean over its interfaces, is 0.08 eV (2%) under the median of 2 laboratories' measurements. On Al₂O₃ on cation-terminated In₀.₅Ga₀.₅As(001): The disorder of so small a cell leaves a built-in field of about 0.5 V/nm in the film, in HSE06, which shifts its levels with depth."], "members": [{"member": "F", "note": "Bare: In HSE06's charge −3 a neighbouring In has moved into the vacant site and left its own, which makes another defect. So a level between such a charge and another joins two different defects. Bare: In HSE06 these atoms have left their sites in the clean stack, by up to 1.5 Å: in charge −2, In67. The energies and levels of such a charge include that rearrangement. Bare: In charge 0 and −3 the atoms ended in different forms in HSE06 and r²SCAN, so part of their difference is one of structure. Bare: In HSE06's charge +1 and 0 the stack has rebonded well beyond the defect, and an atom over 5 Å away has moved by over 1 Å. Its energy and levels include that rearrangement. With the passivant: In charge +1 the atoms ended in different forms in HSE06 and r²SCAN, so part of their difference is one of structure. With the passivant: In HSE06's charge +2 and +1 the stack has rebonded well beyond the defect, and an atom over 5 Å away has moved by over 1 Å. Its energy and levels include that rearrangement."}, {"member": "H", "note": "Bare: In HSE06's charge −3 a neighbouring In has moved into the vacant site and left its own, which makes another defect. So a level between such a charge and another joins two different defects. Bare: In HSE06 these atoms have left their sites in the clean stack, by up to 1.5 Å: in charge −2, In67. The energies and levels of such a charge include that rearrangement. Bare: In charge 0 and −3 the atoms ended in different forms in HSE06 and r²SCAN, so part of their difference is one of structure. Bare: In HSE06's charge +1 and 0 the stack has rebonded well beyond the defect, and an atom over 5 Å away has moved by over 1 Å. Its energy and levels include that rearrangement.", "HSE06": 0.3, "HISS": 0.52, "TASK": -0.01, "r²SCAN": 0.02}]}, {"quantity": "the level +1/0 with the passivant, in eV over the valence edge of In₀.₅Ga₀.₅As", "methods_and_checks": ["Plane-wave PAW DFT, with waves that fade out about a cutoff of 510 eV and end at 561, the one k-point (¼, ¼, ¼) and 0.01 eV of Gaussian smearing. The meta-GGA r²SCAN and the screened hybrid HSE06 each relaxed all the atoms, at a fixed lattice. The learned potential PET-MAD proposed the forms. Each defect is in its lowest held charge, and a group such as OH is whole unless a note says otherwise. A layer's band edges are calculated apart, in the same functional on a k-mesh, and lined up by the potential at its inner atoms. They are the bulk material's, and lack a thin layer's confinement, though a monolayer's are those of the lone sheet. A crystal's have r²SCAN's shift from spin–orbit coupling, which nothing else has, and a glass's lie in the tails of its bands. Against 10 measured activation energies of H₂'s reaction with dangling bonds and of the H's loss, with zero-point terms, HSE06 was 0.35 eV off on average (16% of their size). That missed our marks, but beat predicting no change between like cases. The others' mean misses were: HISS 0.36 eV (17%), r²SCAN 0.39 eV (18%). At the Si and Ge of a channel, its barriers counted from H₂ in the gas were on average 0.33 eV too low (21%), and its energies to free an H atom 0.48 eV too high (18%). Some of the measured barriers count from H₂ dissolved in the oxide, which could move that first error by 0.1 eV (6%) either way. Those are all in Si, SiGe, SiC or SiO₂, and no other material's, passivant's or step's energy was checked. r²SCAN's anharmonic X–H stretches were on average 2.6% from 12 measured ones, some of them on free surfaces. That failed our check, as it did no better between like cases than predicting no change. Against 10 measured levels of dangling bonds at Si and SiC under SiO₂, HSE06 was 0.58 eV off on average (28% of the gap). That failed our check, as it did no better between like cases than predicting no change. On Si its +1/0 levels were on average 0.31 eV too low (28%), and its 0/−1 levels 0.13 eV too high (12%). On SiC those of a C adatom over a second-layer C, which may not be the measured centre, were 2.01 eV too high (62%). Against 46 measured levels of main-group defects in bulk crystals, placed in the middle of such stacks' channels, HSE06 gave a value for 43, and was 0.13 eV off on average (7% of the gap). That missed our marks, but beat predicting no change between like cases. Against 24 measured levels of transition metals placed likewise, HSE06 was 0.18 eV off on average (13% of the gap). That passed our check. Against 9 measured levels in insulators, which are less surely assigned, HSE06 gave a value for 7, and was 0.54 eV off on average (8% of the insulator's calculated gap), mostly too low. That missed our marks, but beat predicting no change between like cases. Against 36 measured valence offsets at insulators, HSE06 was 0.73 eV off on average (36% of their size), mostly too low. That missed our marks, but beat predicting no change between like cases. HSE06's isotropic hyperfine couplings were a median of 22% from 9 measured ones. That missed our marks, but beat predicting no change between like cases. For Al₂O₃ on cation-terminated In₀.₅Ga₀.₅As(001), the HSE06 barrier for holes from In₀.₅Ga₀.₅As into amorphous Al₂O₃, as a mean over its interfaces, is 0.50 eV (19%) under one laboratory's measurement. For Al₂O₃ on cation-terminated In₀.₅Ga₀.₅As(001), the HSE06 barrier for electrons from the valence edge of In₀.₅Ga₀.₅As into amorphous Al₂O₃, as a mean over its interfaces, is 0.08 eV (2%) under the median of 2 laboratories' measurements. On Al₂O₃ on cation-terminated In₀.₅Ga₀.₅As(001): The disorder of so small a cell leaves a built-in field of about 0.5 V/nm in the film, in HSE06, which shifts its levels with depth."], "members": [{"member": "F", "note": "In HSE06 these two charges are never the lowest together. Bare: In HSE06's charge −3 a neighbouring In has moved into the vacant site and left its own, which makes another defect. So a level between such a charge and another joins two different defects. Bare: In HSE06 these atoms have left their sites in the clean stack, by up to 1.5 Å: in charge −2, In67. The energies and levels of such a charge include that rearrangement. Bare: In charge 0 and −3 the atoms ended in different forms in HSE06 and r²SCAN, so part of their difference is one of structure. Bare: In HSE06's charge +1 and 0 the stack has rebonded well beyond the defect, and an atom over 5 Å away has moved by over 1 Å. Its energy and levels include that rearrangement. With the passivant: In charge +1 the atoms ended in different forms in HSE06 and r²SCAN, so part of their difference is one of structure. With the passivant: In HSE06's charge +2 and +1 the stack has rebonded well beyond the defect, and an atom over 5 Å away has moved by over 1 Å. Its energy and levels include that rearrangement.", "r²SCAN": -0.08}, {"member": "H", "note": "In HSE06 these two charges are never the lowest together. Bare: In HSE06's charge −3 a neighbouring In has moved into the vacant site and left its own, which makes another defect. So a level between such a charge and another joins two different defects. Bare: In HSE06 these atoms have left their sites in the clean stack, by up to 1.5 Å: in charge −2, In67. The energies and levels of such a charge include that rearrangement. Bare: In charge 0 and −3 the atoms ended in different forms in HSE06 and r²SCAN, so part of their difference is one of structure. Bare: In HSE06's charge +1 and 0 the stack has rebonded well beyond the defect, and an atom over 5 Å away has moved by over 1 Å. Its energy and levels include that rearrangement.", "HSE06": 0.05, "HISS": 0.3, "TASK": -0.27}]}]}